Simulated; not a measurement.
{"material": "amorphous SiO₂/largely crystalline HfO₂ with an oxide layer of 75% Li and 25% Na", "family": "dipole layers between amorphous silica and largely crystalline hafnia", "design": {"dopant": "Li", "codopant": "Na", "share": 25}, "added_cations_1e14_per_cm2": {"Li": 5.44, "Na": 1.81}, "method": "Learned potentials made this structure. NEP89 quenched the two films, and PET-MAD relaxed them, and then, with every mass set to 25 u, melted the middle of the stack at 5000 K, held it at 3200 K for 4.5 ps, cooled it to 1400 K in 9 ps and then to 100 K, and relaxed it. r²SCAN at 500 eV (PAW, Γ point, dipole correction) then relaxed it for up to 12 steps, towards 0.12 eV/Å. Atoms tagged 0 stayed where the potentials put them, and those tagged 2 moved as one body. The undoped stacks' and crystalline oxides' values were calculated beforehand in the DFT code, with the same PAW files. A threshold shift is the vacuum step of a blank, which is the same stack with a layer of HfO₂, less this stack's.", "check_against_measurements": "This method missed its check: for six elements, differences between mean shifts were 0.32 V off, where 0.25 was allowed and predicting no change gives 0.44. That supports a large change's direction, and not its size. The other quantities are unchecked. No measured shift was compared for Li. No measured shift was compared for Na.", "limits": "There is no silicon channel, gate metal or fixed charge, and the layer was put at the interface by hand. The potentials have no explicit long-range electrostatics. PET-MAD's energies favour large dipoles more than r²SCAN's do, so it probably exaggerates differences between layers. The slab's free faces can set its gap. The melt's height is fixed by an assumed volume for each oxide, which the added thickness mostly repeats.", "note": "This is one small glass. Its step scatters from glass to glass by 0.6 to 1.2 V, depending on the layer, so only the mean of many is a prediction. A state's shares are as the DFT code divides it among the atoms, and another division would give other shares.", "zero_of_the_shifts": "The blank only adds HfO₂ to HfO₂, which should shift nothing, yet its vacuum step lies 0.26 ± 0.05 V from that of the stack with no layer, for an unknown cause. So the zero of these shifts is unsure by about that much, and those from the blank were mostly more negative than the measured ones.", "threshold_shift_of_all_cells_V": {"mean": -1.028, "standard_error": 0.078, "cells": 127, "mean_from_the_stack_with_no_layer": -0.762}, "r2SCAN": {"vacuum_step_hafnia_less_silica_eV": -1.187, "slab_gap_eV": 4.03, "highest_filled_state_shares": {"O": 0.93, "Si": 0.04, "Hf": 0.0, "Li": 0.01, "Na": 0.02}, "lowest_empty_state_shares": {"O": 0.44, "Si": 0.0, "Hf": 0.51, "Li": 0.02, "Na": 0.03}, "threshold_shift_V": 0.016, "largest_force_left_eV_per_angstrom": 0.08, "dopants": {"Li": {"effective_coordination_number": 3.21, "oxygen_bond_angstrom": 1.974, "share_of_its_oxygens_on_Si": 0.72, "share_of_its_oxygens_on_Hf": 0.56}, "Na": {"effective_coordination_number": 3.26, "oxygen_bond_angstrom": 2.265, "share_of_its_oxygens_on_Si": 0.5, "share_of_its_oxygens_on_Hf": 0.67}}, "Si_O_Si_bridges": 43, "oxygens_on_one_Si": 10, "O_O_bonds": 0}, "structure_from_the_learned_potentials": {"cell_angstrom": [10.5, 10.5, 27.0], "elements": "O O O O O Si Si O O O O O O O Si O O Si O O O Si Si Si Si O O Si O O O Si O Si O O O O O O O Si O O O Si O Si O O Si Si O O Si O Si O O Si Si O O O Si O Si O O Si O Si Hf Hf Hf Hf Hf O O O O Hf O O Hf O Hf Hf Hf O O O O Hf O Hf O O O O O O O O O O O O O O O Hf Hf O Hf O Hf O O O Hf O Hf O O O O Hf O Hf O Hf Hf Hf O O O O O O O O O Hf O O Li Na Li Li Li O Na Li Li O", "tags": "111011110011111000011110100010110000011011011000010000010010110001100001212121212122212122111222111222212211211212212212111122111111212212212211111111111111", "positions_angstrom": [[9.307, 9.231, 13.816], [7.768, 9.728, 11.436], [2.188, 4.797, 9.833], [6.349, 4.383, 5.517], [7.065, 8.966, 9.076], [1.951, 6.466, 13.568], [2.881, 6.048, 10.683], [4.447, 5.902, 10.694], [3.03, 7.819, 5.869], [0.044, 4.913, 8.248], [10.476, 0.315, 9.682], [7.643, 2.724, 11.855], [7.927, 7.235, 11.14], [6.738, 5.052, 11.348], [0.411, 9.207, 13.571], [4.617, 9.996, 6.038], [5.6, 1.878, 5.523], [1.66, 4.864, 8.304], [2.139, 3.711, 7.272], [0.955, 7.694, 13.268], [5.752, 7.576, 12.08], [6.219, 3.481, 11.464], [2.454, 8.775, 9.172], [7.954, 4.515, 5.781], [6.029, 6.462, 10.856], [3.749, 8.804, 8.218], [10.024, 2.492, 7.203], [2.183, 3.877, 5.651], [5.953, 2.887, 9.956], [4.959, 3.397, 7.597], [0.668, 9.985, 12.167], [9.136, 3.058, 11.284], [3.728, 3.622, 5.221], [8.817, 10.15, 5.918], [9.662, 0.844, 5.186], [1.021, 2.878, 5.055], [1.15, 9.013, 8.216], [5.136, 3.311, 12.578], [6.305, 6.625, 9.207], [2.187, 6.271, 7.709], [9.868, 4.308, 11.954], [3.267, 0.929, 10.614], [5.723, 0.973, 7.996], [9.548, 8.429, 9.645], [2.577, 10.032, 10.136], [6.803, 7.678, 8.068], [1.872, 5.429, 5.242], [10.202, 9.527, 8.7], [5.679, 7.827, 6.899], [4.515, 0.579, 11.502], [5.149, 3.364, 5.969], [10.038, 2.383, 5.575], [9.385, 9.998, 7.419], [8.171, 4.303, 7.397], [5.798, 0.552, 6.414], [3.632, 1.848, 9.314], [9.48, 3.697, 8.145], [8.848, 3.365, 5.035], [1.88, 1.658, 11.21], [4.233, 8.568, 6.704], [8.103, 8.618, 10.321], [9.16, 3.153, 9.637], [7.244, 10.468, 6.034], [8.555, 5.945, 5.265], [9.135, 7.288, 5.984], [2.226, 5.69, 12.149], [5.081, 2.287, 8.757], [8.223, 7.359, 7.343], [0.26, 7.228, 6.162], [1.817, 6.752, 6.197], [8.934, 8.699, 5.183], [0.522, 0.719, 11.16], [0.898, 1.287, 21.529], [5.38, 4.873, 17.503], [3.492, 3.037, 20.444], [10.062, 8.416, 17.832], [8.74, 6.537, 20.42], [3.463, 2.91, 18.367], [2.376, 4.786, 20.148], [6.397, 6.798, 17.62], [7.621, 4.788, 20.136], [2.455, 3.217, 16.774], [4.863, 3.041, 21.917], [7.305, 10.031, 21.954], [6.157, 1.285, 21.54], [8.835, 10.009, 18.354], [3.493, 6.539, 20.441], [7.59, 9.904, 15.752], [8.738, 10.037, 20.42], [2.049, 3.034, 21.965], [1.316, 5.536, 14.729], [8.273, 6.521, 13.815], [6.912, 10.281, 13.934], [6.157, 4.787, 21.537], [10.107, 3.036, 21.896], [0.902, 4.784, 21.53], [5.916, 2.922, 17.585], [3.81, 8.393, 16.242], [3.347, 6.836, 14.307], [4.902, 1.293, 19.958], [4.903, 8.287, 19.957], [7.306, 6.537, 21.951], [2.048, 6.537, 21.957], [3.68, 9.996, 18.312], [7.622, 8.286, 20.133], [10.149, 1.29, 19.939], [6.522, 8.025, 14.976], [8.926, 3.066, 18.334], [10.15, 8.291, 19.941], [8.711, 0.968, 16.074], [3.788, 4.655, 16.177], [6.159, 8.284, 21.535], [7.721, 6.466, 15.785], [7.305, 3.038, 21.953], [0.901, 8.288, 21.528], [3.832, 6.551, 18.114], [3.49, 10.04, 20.44], [4.861, 10.04, 21.912], [6.046, 10.145, 17.131], [2.047, 10.037, 21.961], [2.321, 9.871, 16.497], [0.571, 2.677, 16.936], [4.883, 1.288, 17.824], [6.341, 5.043, 15.805], [10.108, 6.538, 21.895], [4.862, 6.538, 21.917], [0.75, 10.318, 17.595], [5.068, 8.289, 17.833], [1.522, 5.03, 17.383], [2.612, 6.464, 16.328], [3.354, 1.296, 16.317], [10.061, 4.663, 17.727], [8.739, 3.038, 20.421], [9.754, 1.29, 17.699], [2.374, 1.289, 20.146], [10.15, 4.785, 19.943], [8.737, 8.288, 16.343], [2.377, 8.29, 20.147], [4.9, 4.792, 19.958], [1.314, 7.915, 16.891], [10.106, 10.043, 21.894], [7.621, 1.286, 20.142], [9.332, 6.532, 18.305], [7.448, 8.28, 13.109], [9.86, 1.67, 11.784], [9.223, 5.121, 16.03], [1.242, 3.988, 11.572], [4.948, 4.984, 13.985], [4.694, 8.084, 14.472], [9.935, 5.222, 14.278], [5.92, 10.143, 10.792], [2.354, 7.468, 10.135], [5.198, 1.3, 13.45], [8.532, 5.676, 12.04], [8.283, 0.602, 12.706], [1.374, 9.839, 14.74]]}, "structure_after_r2SCAN": {"cell_angstrom": [10.5, 10.5, 27.0], "elements": "O O O O O Si Si O O O O O O O Si O O Si O O O Si Si Si Si O O Si O O O Si O Si O O O O O O O Si O O O Si O Si O O Si Si O O Si O Si O O Si Si O O O Si O Si O O Si O Si Hf Hf Hf Hf Hf O O O O Hf O O Hf O Hf Hf Hf O O O O Hf O Hf O O O O O O O O O O O O O O O Hf Hf O Hf O Hf O O O Hf O Hf O O O O Hf O Hf O Hf Hf Hf O O O O O O O O O Hf O O Li Na Li Li Li O Na Li Li O", "tags": "111011110011111000011110100010110000011011011000010000010010110001100001212121212122212122111222111222212211211212212212111122111111212212212211111111111111", "positions_angstrom": [[9.163, 9.153, 13.629], [7.668, 9.753, 11.402], [2.2, 4.734, 9.805], [6.349, 4.383, 5.517], [7.039, 8.972, 9.048], [1.75, 6.38, 13.435], [2.87, 6.0, 10.64], [4.43, 5.827, 10.646], [3.03, 7.819, 5.869], [0.044, 4.913, 8.248], [10.466, 0.36, 9.617], [7.591, 2.715, 11.851], [7.841, 7.245, 11.08], [6.716, 5.039, 11.294], [0.255, 9.106, 13.396], [4.617, 9.996, 6.038], [5.6, 1.878, 5.523], [1.66, 4.864, 8.304], [2.139, 3.711, 7.272], [0.752, 7.582, 13.063], [5.638, 7.584, 11.959], [6.176, 3.477, 11.435], [2.452, 8.759, 9.169], [7.954, 4.515, 5.781], [5.997, 6.444, 10.792], [3.749, 8.804, 8.218], [10.024, 2.492, 7.203], [2.183, 3.877, 5.651], [5.934, 2.858, 9.939], [4.959, 3.397, 7.597], [0.591, 9.928, 12.039], [9.083, 3.044, 11.282], [3.728, 3.622, 5.221], [8.817, 10.15, 5.918], [9.662, 0.844, 5.186], [1.021, 2.878, 5.055], [1.15, 9.013, 8.216], [5.057, 3.319, 12.515], [6.27, 6.599, 9.152], [2.187, 6.271, 7.709], [9.812, 4.289, 11.97], [3.224, 0.926, 10.592], [5.723, 0.973, 7.996], [9.526, 8.468, 9.677], [2.566, 10.007, 10.143], [6.803, 7.678, 8.068], [1.872, 5.429, 5.242], [10.202, 9.527, 8.7], [5.679, 7.827, 6.899], [4.466, 0.605, 11.495], [5.149, 3.364, 5.969], [10.038, 2.383, 5.575], [9.385, 9.998, 7.419], [8.171, 4.303, 7.397], [5.798, 0.552, 6.414], [3.597, 1.827, 9.282], [9.48, 3.697, 8.145], [8.848, 3.365, 5.035], [1.832, 1.65, 11.184], [4.233, 8.568, 6.704], [8.058, 8.651, 10.309], [9.143, 3.163, 9.638], [7.244, 10.468, 6.034], [8.555, 5.945, 5.265], [9.135, 7.288, 5.984], [2.157, 5.605, 12.058], [5.053, 2.274, 8.745], [8.223, 7.359, 7.343], [0.26, 7.228, 6.162], [1.817, 6.752, 6.197], [8.934, 8.699, 5.183], [0.468, 0.718, 11.113], [0.6, 1.161, 21.319], [5.127, 4.77, 17.33], [3.195, 2.912, 20.234], [9.822, 8.299, 17.642], [8.443, 6.411, 20.211], [3.146, 2.782, 18.156], [2.078, 4.66, 19.938], [6.146, 6.698, 17.482], [7.323, 4.662, 19.926], [2.2, 3.109, 16.529], [4.565, 2.916, 21.707], [7.008, 9.906, 21.744], [5.86, 1.16, 21.33], [8.542, 9.89, 18.126], [3.196, 6.413, 20.231], [7.355, 9.814, 15.71], [8.441, 9.911, 20.21], [1.752, 2.909, 21.755], [1.103, 5.418, 14.554], [8.085, 6.462, 13.714], [6.739, 10.214, 13.88], [5.86, 4.661, 21.327], [9.81, 2.911, 21.686], [0.604, 4.659, 21.321], [5.636, 2.813, 17.43], [3.573, 8.296, 16.086], [3.122, 6.783, 14.188], [4.605, 1.168, 19.748], [4.605, 8.162, 19.747], [7.009, 6.411, 21.742], [1.75, 6.412, 21.748], [3.393, 9.89, 18.126], [7.324, 8.161, 19.923], [9.852, 1.165, 19.729], [6.302, 7.942, 14.88], [8.659, 2.941, 18.13], [9.853, 8.165, 19.731], [8.486, 0.892, 15.877], [3.556, 4.551, 15.994], [5.861, 8.159, 21.326], [7.532, 6.352, 15.667], [7.008, 2.912, 21.744], [0.604, 8.162, 21.318], [3.574, 6.435, 17.938], [3.193, 9.914, 20.23], [4.564, 9.914, 21.702], [5.776, 10.047, 17.023], [1.749, 9.912, 21.751], [2.084, 9.756, 16.352], [0.325, 2.568, 16.757], [4.592, 1.191, 17.631], [6.129, 4.946, 15.663], [9.811, 6.412, 21.685], [4.564, 6.413, 21.707], [0.488, 10.192, 17.424], [4.824, 8.183, 17.656], [1.276, 4.908, 17.19], [2.376, 6.359, 16.178], [3.11, 1.177, 16.104], [9.821, 4.521, 17.524], [8.441, 2.912, 20.211], [9.512, 1.182, 17.503], [2.077, 1.164, 19.936], [9.852, 4.66, 19.733], [8.547, 8.191, 16.136], [2.079, 8.165, 19.937], [4.603, 4.666, 19.748], [1.074, 7.801, 16.732], [9.808, 9.917, 21.684], [7.324, 1.161, 19.932], [9.032, 6.403, 18.074], [7.296, 8.248, 13.057], [9.81, 1.654, 11.764], [9.002, 4.963, 15.828], [1.196, 3.95, 11.522], [4.749, 4.999, 13.852], [4.473, 8.046, 14.334], [9.727, 5.051, 14.086], [5.861, 10.158, 10.801], [2.36, 7.435, 10.112], [5.105, 1.318, 13.457], [8.485, 5.699, 11.947], [8.188, 0.569, 12.728], [1.189, 9.709, 14.584]]}, "run_times": ["melt and quench of 2 cells with the learned potential PET-MAD, 64 runs (156 atoms): 2,222 to 4,991 s each on 4 vCPUs (AMD EPYC, Intel Xeon).", "r²SCAN relaxation, 127 runs (156 atoms): 95 to 758 s each on 16 vCPUs (AMD EPYC, Intel Xeon).", "HSE06 single point, 4 runs (156 atoms): 324 to 595 s each on 16 vCPUs (AMD EPYC, Intel Xeon)."]}